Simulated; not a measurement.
{"series": "Ir(CH2CHCH2)(CO)3* + O* → Ir(CH2CHCH)(CO)3* + OH*, on the clean faces of conductors", "what_changes": "the face", "about": "These values are gathered from the members' own records, and the series may have further members that aren't given here. A pair of members is compared in the methods that have both. The methods disagree on it if two put it in opposite orders, each by more than any stated margin, and it's otherwise too close to tell if one is within that margin. Signs are counted likewise. A percentage is null where the mean size is within the margin. Agreement between methods doesn't show that they're right.", "quantities": [{"quantity": "the reaction's energy, in eV", "methods_and_checks": ["Plane-wave PAW DFT. rev-vdW-DF2 made the structures and vibrations, from starts that learned potentials proposed, and r²SCAN+rVV10, optB88-vdW and RPBE are single points on those structures. optB88-vdW is close kin to rev-vdW-DF2, so their agreement shows little, and RPBE has no dispersion, so it binds large fragments too weakly. A star marks what is adsorbed. Each fragment is alone in its cell on a clean face, where a film that grows is crowded and rough. Energies are electronic, with no zero-point energy unless they say so. Against 9 binding energies of H, O and small molecules on Ru, Rh and Ir, derived from measurements, the mean absolute error was 0.33 eV (29% of the mean size) in rev-vdW-DF2, 0.49 (43%) in r²SCAN+rVV10, 0.33 (29%) in optB88-vdW and 0.29 (25%) in RPBE. In rev-vdW-DF2, all of them were too strong. RPBE's error is mostly that of NH₃ and two alkanes, which it binds too weakly or not at all. In rev-vdW-DF2, 7 differences between them of over 0.2 eV (0.61 on average) were 25% off, and 100% had the right sign. So rev-vdW-DF2 missed our pass mark (0.2 eV and 25%, with differences under 50% off and 85% right in sign). Trends between faces are barely tested. No measured case had a halogen, a precursor or a large ligand, or was on Mo or a compound. In all 26 whole reactions that were checked against tabulated enthalpies (of metal halides, carbonyls and RuO₄), all four methods put the way from the gaseous precursor to the film too far uphill, by a mean 1.6 to 1.9 eV a molecule (47% to 57% of the mean size). Their spread doesn't show this error, and how it's shared among the steps is unknown."], "members": [{"member": "Ir(100)", "rev-vdW-DF2": -0.5, "r²SCAN+rVV10": -0.58, "optB88-vdW": -0.42, "RPBE": -0.45}, {"member": "Ir(111)", "note": "Ir(CH2CHCH2)(CO)3* has a ligand that touches its Ir only by another atom than the usual C, which is 2.81 Å away. Ir(CH2CHCH2)(CO)3* is 0.35 eV higher in rev-vdW-DF2 in the lowest pose found with no bond past the usual limit.", "rev-vdW-DF2": 0.29, "r²SCAN+rVV10": 0.26, "optB88-vdW": 0.29, "RPBE": 0.31}, {"member": "Ir(211)", "rev-vdW-DF2": -0.13, "r²SCAN+rVV10": -0.17, "optB88-vdW": -0.16, "RPBE": -0.3}], "agreement": {"margin": 0.05, "all methods but RPBE": {"on_each_member's_sign": {"agree": 3, "disagree": 0}, "on_each_pair's_order": {"agree": 3, "disagree": 0}}, "all methods": {"on_each_member's_sign": {"agree": 3, "disagree": 0}, "on_each_pair's_order": {"agree": 3, "disagree": 0}}, "r²SCAN+rVV10 against rev-vdW-DF2": {"on_each_member's_sign": {"agree": 3, "disagree": 0}, "on_each_pair's_order": {"agree": 3, "disagree": 0}, "mean_difference": -0.05, "mean_absolute_difference_as_percent_of_the_mean_size": 16.3, "mean_absolute_difference_in_changes_between_members_as_percent_of_their_mean_size": 6.3}, "optB88-vdW against rev-vdW-DF2": {"on_each_member's_sign": {"agree": 3, "disagree": 0}, "on_each_pair's_order": {"agree": 3, "disagree": 0}, "mean_difference": 0.0167, "mean_absolute_difference_as_percent_of_the_mean_size": 12.0, "mean_absolute_difference_in_changes_between_members_as_percent_of_their_mean_size": 13.9}, "RPBE against rev-vdW-DF2": {"on_each_member's_sign": {"agree": 3, "disagree": 0}, "on_each_pair's_order": {"agree": 3, "disagree": 0}, "mean_difference": -0.0333, "mean_absolute_difference_as_percent_of_the_mean_size": 26.1, "mean_absolute_difference_in_changes_between_members_as_percent_of_their_mean_size": 27.8}}}, {"quantity": "the barrier, as the rise from the reactants to the highest of them, the top and the products, in eV", "methods_and_checks": ["Plane-wave PAW DFT. rev-vdW-DF2 made the structures and vibrations, from starts that learned potentials proposed, and r²SCAN+rVV10, optB88-vdW and RPBE are single points on those structures. optB88-vdW is close kin to rev-vdW-DF2, so their agreement shows little, and RPBE has no dispersion, so it binds large fragments too weakly. A star marks what is adsorbed. Each fragment is alone in its cell on a clean face, where a film that grows is crowded and rough. Energies are electronic, with no zero-point energy unless they say so. Against 15 barriers of small molecules on Ru, Rh, Ir and NiAl, derived from measurements (three are those of functionals that match molecular beams, one of them RPBE), the mean absolute error was 0.41 eV (46% of the mean size) in rev-vdW-DF2, 0.50 (55%) in r²SCAN+rVV10, 0.35 (39%) in optB88-vdW and 0.16 (18%) in RPBE. On average rev-vdW-DF2 put the 7 from the gas 0.56 eV (77%) too low, the 5 splittings on the surface 0.29 eV (31%) too low and the 3 recombinations 0.28 eV (22%) too high. In rev-vdW-DF2, 29 differences between them of over 0.2 eV (0.87 on average) were 58% off, and 86% had the right sign. So rev-vdW-DF2 missed our pass mark (0.2 eV and 25%, with differences under 50% off and 85% right in sign). RPBE met it. Trends between faces are barely tested. No measured case had a halogen, a precursor or a large ligand, or was on Mo or a silicide. In all 26 whole reactions that were checked against tabulated enthalpies (of metal halides, carbonyls and RuO₄), all four methods put the way from the gaseous precursor to the film too far uphill, by a mean 1.6 to 1.9 eV a molecule (47% to 57% of the mean size). Their spread doesn't show this error, and how it's shared among the steps is unknown."], "members": [{"member": "Ir(100)", "rev-vdW-DF2": 1.31, "r²SCAN+rVV10": 1.36, "optB88-vdW": 1.29, "RPBE": 1.3}, {"member": "Ir(111)", "note": "Ir(CH2CHCH2)(CO)3* has a ligand that touches its Ir only by another atom than the usual C, which is 2.81 Å away. Ir(CH2CHCH2)(CO)3* is 0.35 eV higher in rev-vdW-DF2 in the lowest pose found with no bond past the usual limit.", "rev-vdW-DF2": 1.37, "r²SCAN+rVV10": 1.43, "optB88-vdW": 1.45, "RPBE": 1.72}, {"member": "Ir(211)", "note": "On the lowest proposed path DFT couldn't converge this step's saddle, so the barrier is only an estimate, which may be too high or too low. ", "r²SCAN+rVV10": 1.82, "RPBE": 1.7}]}]}